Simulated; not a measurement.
{"material": "amorphous SiO₂/largely crystalline HfO₂ with an oxide layer of 50% Ga and 50% Po", "family": "dipole layers between amorphous silica and largely crystalline hafnia", "design": {"dopant": "Ga", "codopant": "Po", "share": 50}, "added_cations_1e14_per_cm2": {"Ga": 3.63, "Po": 3.63}, "method": "Learned potentials made this structure. NEP89 quenched the two films, and PET-MAD relaxed them, and then, with every mass set to 25 u, melted the middle of the stack at 5000 K, held it at 3200 K for 4.5 ps, cooled it to 1400 K in 9 ps and then to 100 K, and relaxed it. r²SCAN at 500 eV (PAW, Γ point, dipole correction) then relaxed it for up to 12 steps, towards 0.12 eV/Å. Atoms tagged 0 stayed where the potentials put them, and those tagged 2 moved as one body. The undoped stacks' and crystalline oxides' values were calculated beforehand in the DFT code, with the same PAW files. A threshold shift is the vacuum step of a blank, which is the same stack with a layer of HfO₂, less this stack's.", "check_against_measurements": "This method missed its check: for six elements, differences between mean shifts were 0.32 V off, where 0.25 was allowed and predicting no change gives 0.44. That supports a large change's direction, and not its size. The other quantities are unchecked. No measured shift was compared for Ga. No measured shift was compared for Po.", "limits": "There is no silicon channel, gate metal or fixed charge, and the layer was put at the interface by hand. The potentials have no explicit long-range electrostatics. PET-MAD's energies favour large dipoles more than r²SCAN's do, so it probably exaggerates differences between layers. The slab's free faces can set its gap. The melt's height is fixed by an assumed volume for each oxide, which the added thickness mostly repeats.", "note": "This is one small glass. Its step scatters from glass to glass by 0.6 to 1.2 V, depending on the layer, so only the mean of many is a prediction. A state's shares are as the DFT code divides it among the atoms, and another division would give other shares.", "zero_of_the_shifts": "The blank only adds HfO₂ to HfO₂, which should shift nothing, yet its vacuum step lies 0.26 ± 0.05 V from that of the stack with no layer, for an unknown cause. So the zero of these shifts is unsure by about that much, and those from the blank were mostly more negative than the measured ones.", "threshold_shift_of_all_cells_V": {"mean": -0.516, "standard_error": 0.066, "cells": 127, "mean_from_the_stack_with_no_layer": -0.252}, "r2SCAN": {"vacuum_step_hafnia_less_silica_eV": -1.16, "slab_gap_eV": 3.449, "highest_filled_state_shares": {"O": 0.95, "Si": 0.0, "Hf": 0.05, "Ga": 0.0, "Po": 0.0}, "lowest_empty_state_shares": {"O": 0.45, "Si": 0.01, "Hf": 0.04, "Ga": 0.01, "Po": 0.48}, "threshold_shift_V": -0.116, "largest_force_left_eV_per_angstrom": 0.365, "dopants": {"Ga": {"effective_coordination_number": 4.12, "oxygen_bond_angstrom": 1.893, "share_of_its_oxygens_on_Si": 0.2, "share_of_its_oxygens_on_Hf": 0.73}, "Po": {"effective_coordination_number": 3.81, "oxygen_bond_angstrom": 2.096, "share_of_its_oxygens_on_Si": 0.33, "share_of_its_oxygens_on_Hf": 0.53}}, "Si_O_Si_bridges": 43, "oxygens_on_one_Si": 10, "O_O_bonds": 0}, "structure_from_the_learned_potentials": {"cell_angstrom": [10.5, 10.5, 29.0], "elements": "O O O O O O Si O Si Si Si O O O O O Si Si Si O O O O O O Si Si Si O O O Si O O O O Si O O O O Si O O O O Si Si O O Si Si O O Si O O O O O Si Si Si Si O O O Si O O O Si O O Hf O O Hf Hf Hf O O O Hf O O O O Hf O O O Hf O O Hf O O O O Hf O Hf O O Hf O O O O O O Hf Hf Hf O Hf Hf O O O Hf Hf O Hf O O O Hf O Hf O O O O O O O O Hf Hf O O Hf O O O Ga Po O O O Ga O O O O O Po Po Po Ga O Ga O O", "tags": "0100011001001011101011011001110111101000011011110111000011000001101010102222111211211221221221212221112212222111221111111222111212112121212222111111111111111111111111", "positions_angstrom": [[2.609, 7.785, 8.128], [9.246, 5.481, 11.735], [5.663, 5.964, 8.345], [4.306, 8.141, 6.179], [8.296, 1.01, 6.016], [7.369, 6.823, 12.86], [9.184, 1.865, 11.065], [8.242, 5.737, 7.34], [5.286, 4.387, 8.278], [6.019, 5.99, 13.167], [10.488, 8.053, 6.293], [6.395, 3.799, 7.269], [3.096, 0.679, 12.207], [2.153, 3.563, 5.559], [5.497, 3.697, 9.706], [1.289, 9.676, 9.319], [10.445, 4.413, 11.749], [8.825, 5.439, 5.853], [1.288, 8.084, 8.993], [3.838, 4.085, 7.616], [5.079, 0.744, 10.285], [3.682, 5.241, 10.698], [0.274, 1.742, 5.849], [7.804, 1.284, 11.631], [6.705, 9.218, 11.699], [6.728, 1.001, 6.346], [0.624, 3.317, 6.094], [7.082, 0.078, 12.553], [7.449, 7.144, 9.67], [10.07, 0.539, 10.736], [6.477, 1.127, 7.974], [5.937, 0.088, 9.076], [9.897, 2.921, 12.131], [7.323, 9.769, 9.42], [4.292, 2.836, 11.799], [6.797, 8.0, 7.364], [0.311, 3.185, 9.129], [1.538, 8.068, 5.776], [9.853, 0.628, 8.044], [2.889, 5.972, 6.104], [6.051, 10.086, 5.922], [3.945, 7.625, 14.309], [1.25, 1.864, 9.303], [4.785, 4.361, 5.2], [5.644, 0.795, 12.85], [7.342, 8.812, 16.524], [4.564, 1.248, 11.738], [0.376, 0.477, 9.324], [9.567, 6.902, 5.556], [3.698, 4.219, 16.39], [7.602, 8.565, 10.484], [8.922, 6.967, 12.343], [9.976, 4.324, 5.524], [4.895, 9.647, 8.244], [7.15, 6.618, 8.157], [6.222, 2.207, 5.362], [1.224, 5.01, 12.513], [0.666, 4.37, 10.206], [7.487, 4.775, 5.09], [0.604, 3.731, 7.648], [3.409, 4.463, 6.082], [5.507, 8.925, 6.926], [6.265, 3.812, 5.649], [4.816, 4.185, 11.089], [3.708, 7.992, 19.788], [0.049, 7.833, 7.945], [5.93, 4.818, 12.063], [2.859, 7.511, 6.544], [9.291, 2.766, 9.662], [9.984, 9.557, 5.944], [8.992, 8.187, 11.249], [9.77, 0.587, 6.437], [8.907, 3.676, 21.896], [1.914, 8.927, 21.902], [7.157, 10.34, 22.381], [3.657, 1.281, 23.91], [10.176, 0.225, 16.424], [2.042, 1.593, 19.878], [8.628, 1.53, 19.89], [5.409, 2.428, 23.484], [0.285, 5.593, 20.25], [2.109, 5.807, 18.213], [3.662, 8.972, 23.861], [0.493, 9.551, 17.886], [3.906, 2.576, 19.636], [1.91, 6.205, 22.093], [7.16, 6.531, 23.905], [7.926, 10.215, 13.847], [7.158, 5.09, 22.379], [1.909, 3.677, 21.898], [6.043, 5.345, 14.674], [5.412, 3.674, 21.897], [3.658, 10.34, 22.384], [6.925, 5.329, 20.327], [8.908, 8.924, 21.899], [6.405, 6.844, 16.532], [0.16, 6.531, 23.907], [5.407, 0.953, 22.095], [7.159, 1.282, 23.905], [0.095, 0.816, 20.14], [9.184, 7.309, 19.864], [5.437, 5.525, 18.243], [8.908, 2.428, 23.481], [3.66, 3.722, 23.855], [7.35, 4.738, 16.718], [1.911, 7.676, 23.485], [1.909, 0.954, 22.094], [0.158, 1.282, 23.908], [3.661, 6.529, 23.906], [5.581, 3.034, 17.693], [7.859, 2.532, 15.324], [8.11, 0.915, 18.038], [0.159, 10.341, 22.383], [3.659, 5.09, 22.379], [7.087, 9.457, 18.487], [9.883, 7.351, 13.562], [1.7, 6.868, 16.457], [0.081, 4.549, 18.336], [5.24, 0.026, 18.438], [2.075, 0.326, 18.351], [7.201, 0.074, 20.307], [5.41, 7.677, 23.481], [1.909, 2.427, 23.483], [0.158, 8.973, 23.859], [5.484, 6.851, 19.838], [3.701, 5.407, 20.242], [2.434, 8.544, 17.454], [8.909, 0.952, 22.093], [2.074, 6.836, 20.008], [5.407, 8.925, 21.896], [3.703, 4.188, 18.446], [7.249, 7.889, 19.997], [5.41, 6.202, 22.091], [8.866, 5.896, 18.535], [7.156, 8.973, 23.855], [3.985, 1.445, 15.129], [7.159, 3.724, 23.857], [9.11, 8.989, 18.654], [0.156, 3.724, 23.854], [0.159, 5.092, 22.38], [8.91, 7.677, 23.484], [8.91, 6.204, 22.093], [9.083, 3.354, 19.122], [7.192, 4.178, 18.762], [2.59, 6.864, 14.727], [8.233, 6.759, 15.565], [9.881, 3.213, 16.741], [8.936, 1.57, 16.503], [8.976, 8.663, 15.096], [6.78, 2.527, 19.899], [5.71, 7.955, 18.124], [4.69, 6.933, 13.036], [2.049, 5.771, 11.055], [0.222, 5.455, 16.465], [3.583, 9.151, 13.887], [4.952, 7.651, 15.543], [1.657, 3.29, 18.767], [3.598, 0.204, 20.349], [2.654, 0.396, 14.175], [5.387, 3.288, 15.673], [8.931, 4.51, 15.388], [3.616, 9.565, 18.668], [0.195, 8.148, 16.431], [5.313, 1.331, 19.828], [1.295, 7.218, 10.336], [0.639, 8.113, 19.526]]}, "structure_after_r2SCAN": {"cell_angstrom": [10.5, 10.5, 29.0], "elements": "O O O O O O Si O Si Si Si O O O O O Si Si Si O O O O O O Si Si Si O O O Si O O O O Si O O O O Si O O O O Si Si O O Si Si O O Si O O O O O Si Si Si Si O O O Si O O O Si O O Hf O O Hf Hf Hf O O O Hf O O O O Hf O O O Hf O O Hf O O O O Hf O Hf O O Hf O O O O O O Hf Hf Hf O Hf Hf O O O Hf Hf O Hf O O O Hf O Hf O O O O O O O O Hf Hf O O Hf O O O Ga Po O O O Ga O O O O O Po Po Po Ga O Ga O O", "tags": "0100011001001011101011011001110111101000011011110111000011000001101010102222111211211221221221212221112212222111221111111222111212112121212222111111111111111111111111", "positions_angstrom": [[2.609, 7.785, 8.128], [9.559, 5.576, 11.673], [5.663, 5.964, 8.345], [4.306, 8.141, 6.179], [8.296, 1.01, 6.016], [7.651, 6.765, 12.78], [9.34, 1.909, 11.111], [8.242, 5.737, 7.34], [5.286, 4.387, 8.278], [6.395, 5.829, 13.161], [10.488, 8.053, 6.293], [6.395, 3.799, 7.269], [3.331, 0.554, 12.453], [2.153, 3.563, 5.559], [5.494, 3.661, 9.685], [1.299, 9.66, 9.305], [10.675, 4.425, 11.752], [8.825, 5.439, 5.853], [1.29, 8.073, 8.992], [3.838, 4.085, 7.616], [5.131, 0.714, 10.338], [3.863, 5.318, 10.804], [0.274, 1.742, 5.849], [7.978, 1.31, 11.686], [6.86, 9.234, 11.751], [6.728, 1.001, 6.346], [0.624, 3.317, 6.094], [7.249, 0.104, 12.584], [7.443, 7.152, 9.676], [10.198, 0.582, 10.748], [6.477, 1.127, 7.974], [5.942, 0.088, 9.081], [10.055, 2.972, 12.167], [7.322, 9.769, 9.425], [4.356, 2.828, 11.826], [6.797, 8.0, 7.364], [0.429, 3.182, 9.136], [1.538, 8.068, 5.776], [9.853, 0.628, 8.044], [2.889, 5.972, 6.104], [6.051, 10.086, 5.922], [4.491, 7.649, 14.457], [1.334, 1.834, 9.223], [4.785, 4.361, 5.2], [5.855, 0.901, 12.878], [7.866, 9.083, 16.637], [4.682, 1.243, 11.813], [0.416, 0.478, 9.293], [9.567, 6.902, 5.556], [4.061, 4.411, 16.4], [7.667, 8.572, 10.473], [9.179, 7.056, 12.266], [9.976, 4.324, 5.524], [4.895, 9.647, 8.244], [7.15, 6.618, 8.157], [6.222, 2.207, 5.362], [1.451, 4.996, 12.538], [0.899, 4.316, 10.22], [7.487, 4.775, 5.09], [0.604, 3.731, 7.648], [3.409, 4.463, 6.082], [5.507, 8.925, 6.926], [6.265, 3.812, 5.649], [4.931, 4.165, 11.114], [4.148, 8.349, 19.822], [0.049, 7.833, 7.945], [6.152, 4.74, 11.992], [2.859, 7.511, 6.544], [9.419, 2.81, 9.712], [9.984, 9.557, 5.944], [9.124, 8.227, 11.113], [9.77, 0.587, 6.437], [9.381, 4.022, 21.974], [2.388, 9.274, 21.981], [7.631, 10.687, 22.459], [4.131, 1.628, 23.988], [10.646, 0.549, 16.443], [2.484, 1.966, 19.962], [9.096, 1.907, 19.995], [5.883, 2.774, 23.562], [0.757, 5.949, 20.332], [2.582, 6.182, 18.25], [4.136, 9.319, 23.939], [0.939, 9.876, 17.891], [4.347, 2.952, 19.655], [2.384, 6.552, 22.171], [7.634, 6.878, 23.984], [8.086, 10.207, 13.878], [7.633, 5.437, 22.458], [2.384, 4.024, 21.977], [6.623, 5.028, 14.566], [5.886, 4.02, 21.975], [4.132, 10.686, 22.463], [7.409, 5.673, 20.38], [9.383, 9.271, 21.978], [6.963, 7.126, 16.78], [0.634, 6.878, 23.986], [5.882, 1.3, 22.174], [7.633, 1.629, 23.984], [0.552, 1.256, 20.248], [9.693, 7.709, 19.964], [5.885, 5.842, 18.348], [9.382, 2.775, 23.559], [4.134, 4.069, 23.933], [7.921, 5.149, 16.901], [2.385, 8.023, 23.564], [2.383, 1.301, 22.173], [0.632, 1.629, 23.986], [4.135, 6.876, 23.984], [6.03, 3.354, 17.695], [8.286, 2.799, 15.445], [8.592, 1.268, 18.142], [0.633, 10.688, 22.462], [4.133, 5.437, 22.458], [7.571, 9.817, 18.588], [10.121, 7.587, 13.439], [2.113, 7.202, 16.484], [0.477, 4.94, 18.369], [5.7, 0.359, 18.494], [2.496, 0.648, 18.47], [7.7, 0.42, 20.387], [5.884, 8.024, 23.56], [2.383, 2.774, 23.562], [0.632, 9.32, 23.937], [5.947, 7.202, 19.941], [4.16, 5.759, 20.311], [2.908, 8.951, 17.369], [9.383, 1.298, 22.171], [2.534, 7.159, 20.092], [5.881, 9.272, 21.975], [4.078, 4.542, 18.482], [7.729, 8.242, 20.073], [5.884, 6.549, 22.169], [9.46, 6.416, 18.551], [7.631, 9.32, 23.934], [4.177, 1.556, 15.282], [7.633, 4.071, 23.936], [9.606, 9.406, 18.777], [0.63, 4.071, 23.933], [0.633, 5.439, 22.459], [9.384, 8.024, 23.562], [9.384, 6.55, 22.172], [9.465, 3.749, 19.166], [7.535, 4.442, 18.846], [2.914, 7.361, 14.69], [8.488, 7.053, 15.408], [10.344, 3.525, 16.798], [9.42, 1.876, 16.606], [9.344, 8.865, 15.051], [7.185, 2.827, 19.997], [6.177, 8.311, 18.235], [5.083, 6.8, 13.224], [2.212, 5.823, 11.074], [0.675, 5.775, 16.482], [4.661, 9.266, 14.215], [5.319, 7.275, 15.777], [2.08, 3.674, 18.856], [4.081, 0.591, 20.418], [3.197, 0.124, 14.436], [5.622, 3.352, 15.693], [9.276, 4.704, 15.464], [4.054, 9.908, 18.704], [0.594, 8.449, 16.46], [5.716, 1.654, 19.898], [1.353, 7.198, 10.334], [1.16, 8.466, 19.54]]}, "run_times": ["melt and quench of 2 cells with the learned potential PET-MAD, 64 runs (166 atoms): 2,006 to 6,921 s each on 4 vCPUs (AMD EPYC, Intel Xeon).", "r²SCAN relaxation, 128 runs (166 atoms): 451 to 1,874 s each on 16 vCPUs (AMD EPYC, Intel Xeon).", "HSE06 single point, 4 runs (166 atoms): 658 to 1,834 s each on 16 vCPUs (AMD EPYC, Intel Xeon)."]}